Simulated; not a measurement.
{"formula": "Ba2As", "space_group": "Fm-3m", "property": "magnetic ground state among collinear orders", "method": {"name": "r²SCAN+rVV10", "program": "dft", "known_error": "On metals with no moment on V to Ni or in an f shell in our tests, it told rightly whether a magnet has a net moment or is an antiferromagnet in 4 of 7, gave moments to 7 of 18 that have no magnetic order, and made weak magnets' moments several times too large. Its competing phases and elements may have used any of our builds. Put on one zero, their energies agreed within 0.13 meV per atom in nine of ten, but about one magnetic run in fifty ended in another state."}, "notes": ["The moments are spins alone, and a site's is that within a sphere whose radius is about 0.4 of its atom's shortest bond."], "caution": "Some of these results are doubtful; see the notes after them.", "structure": {"cell": {"a": 7.804}, "sites": [["Ba", "8c", 0.25, 0.25, 0.25], ["As", "4a", 0, 0, 0]], "relaxed_in": "r²SCAN+rVV10", "starting_structure": "a calculated one from the Alexandria database"}, "values": {"magnetic_order": "antiferromagnetic", "kind_of_order_is_decided_in_this_method": true, "net_moment_μB_per_formula_unit": 0.0, "site_moments_μB": {"Ba": [0.03, -0.03]}, "list_of_orders": [{"order": "the ground state's order (spins opposed in half of the Ba–Ba pairs at 3.90 Å)", "energy_meV_per_magnetic_atom": -17.7}, {"order": "parallel spins", "energy_meV_per_magnetic_atom": 0}]}, "ground_state": {"method": "r²SCAN+rVV10", "program": "dft", "energy_above_hull_meV_per_atom": 13}, "notes_on_the_results": {"notes": ["By their coarse meshes of k-points, the list's energies can be several meV off.", "Spins are opposed in half of the Ba–Ba pairs at 3.90 Å and in half at 5.52 Å. Each spin is spread over several atoms or lies between them. The spin density's absolute value adds up to 0.59 μB per formula unit, and the moments within atomic spheres, without their signs, to 0.06. The state that counts as parallel spins has a net moment of 0.56 μB per formula unit. DFT often gives a metal weak moments that the real one lacks, so this one's may not be real.", "This is the lowest state found from nine collinear starts. The list's distances and energies, per Ba, are from rougher runs with fewer k-points, on the structure relaxed from parallel spins. With the two compared states relaxed and with the full k-points, this state lies 21 meV per Ba below parallel spins. Most of the moment lies outside the spheres of the atoms that count as magnetic, so these energies aren't couplings between those atoms' spins. The list leaves out the starts that lost their opposed spins, or that were compared only on other k-points.", "In its magnetic order, a distortion strains the crystal by up to 0.5% and shifts atoms by up to 0.02 Å, which is averaged out in the structure that is given."]}}